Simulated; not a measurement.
{"what": "the O 1s and Ga 2p XPS lines at a defect", "defect": "interstitial H", "place": "1.2 Å into the amorphous Al₂O₃ from interface 2, β-Ga₂O₃(-201) over amorphous Al₂O₃", "stack": "amorphous Al₂O₃ on β-Ga₂O₃(-201)", "series": ["XPS lines: interstitial H in a stack of amorphous Al₂O₃ on β-Ga₂O₃(-201), by its depth at interface 2, β-Ga₂O₃(-201) over amorphous Al₂O₃"], "model": "The clean cell has 270 atoms and is 10.6 × 10.6 Å in the plane. It repeats 14 Å of β-Ga₂O₃ and 11 Å of amorphous Al₂O₃, with no vacuum. The periodic stack has 14 Å of β-Ga₂O₃(-201), at its own lattice, and 11 Å of amorphous Al₂O₃, with two abrupt interfaces and no hydrogen. The glass was melted and quenched between the crystal's faces, with springs to keep the crystal whole, on the learned potential NEP89, and then annealed on the learned potential PET-MAD, while a restraint kept the layers from polarising along the normal. This one was chosen from 8 that r²SCAN relaxed, by their energies, gaps, built-in fields and odd coordinations. r²SCAN aged it by keeping whichever of 350 local disturbances lowered it, and relaxed its atoms and its period. It keeps a mean in-plane tension of 4 GPa, the interfaces' own included. It is one model of many possible local structures. The Al₂O₃ has partly ordered, following the crystal, with its O in five planes, so it is no true glass, though its band edges are taken as the glass's.", "method": "XPS binding energies by ΔSCF in VASP 6.6.1, with plane waves to 420 eV and PAW potentials, in the screened hybrid HSE06, the meta-GGA r²SCAN and the GGA PBEsol, each self-consistent. A binding energy is the total energy with one core electron taken from one atom, less the ground state's, with the atoms held. The valence electrons relax about the hole. The hole is spherical and has no spin, and the other core electrons are frozen, so there are no multiplets, spin–orbit splittings, satellites or widths. The structures were relaxed beforehand in our DFT code's HSE06. The runs have the one k-point (¼, ¼, ¼). The electron leaves the cell, and the hole's periodic images are removed by this study's own solution of Komsa and Pasquarello's model, with the layers' calculated optical permittivities. That leaves a lone hole at its nearest interface, with the thick layer on each side going on for ever, and with any layer of under 8.5 Å between them as it is. No layer has free carriers. The defect has the lowest form that a search found near its site, from starts that were built by rule or proposed by learned potentials. It's named as it was built, and its bonds show what it became. Only a few of the added and near atoms have a hole. Most near ones were picked for a bond to an added atom or for the largest change of their potential in our DFT code, so they aren't typical. Each charge has the spin that a search for lower electronic states found in our DFT code, and keeps it with the hole. Of the charges that stayed at the defect, those given are up to three that HSE06 has lowest as the Fermi level crosses the upper half of the gap of β-Ga₂O₃, with the one at its top, and the neutral one of a bare O vacancy. None under −4 was tried, and those over +4 only for some impurities and added protons. The defect's own images are removed by that model too, with static permittivities, and its cell is lined up with the clean stack at the far atoms. The PAW files are Al_GW, Ga_d, H and O. VASP's warning from BRMIX comes once, as a charged cell's run starts from neutral atoms' densities, and is harmless there. Where mixing didn't settle, a run went on by direct minimisation, and any error from FEXCP is that first try's.", "known_errors": "Against measurements, this study's HSE06 values (r²SCAN's at metals) were off on average by 0.32 eV (28.4%) in 55 shifts of atoms at interfaces or defects (with the right sign in 50 of the 51 of 0.3 eV or more), 0.33 eV (12.1%) in 16 shifts between layers (with the right sign in 16 of the 16 of 0.3 eV or more) and 0.42 eV (42% of a typical shift of 1 eV) in 38 lines counted from another element's or from a metal's Fermi level. Our marks are 25% with nine right signs in ten for each of the first two groups, and 0.5 eV for the third. By those, the first misses. Without GeO₂'s values, whose miss led us to change Ge's PAW file, the first group was 0.29 eV (26.6%) off, and the first misses. 49 more measured values have no calculated one. A measured peak's assignment to a bonding is itself often inferred, and some were measured on another shell, as Ga's and Ge's 3d. Of the shifts in the first two groups, O's 12 were 0.50 eV (32.1%) off; Ga's 6 were 0.39 eV (55%) off, too small. As a test of the frozen core, HSE06's shifts between gas molecules were set against all-electron ΔSCF in PySCF: O 1s was, on average over 15 shifts, 0.02 eV (1%) off; Ga 2p was, on average over 2 shifts, 0.08 eV (5%) too large. In r²SCAN, a cell of twice the area moved six shifts in three clean stacks by up to 0.04 eV (4% of a shift of 1 eV), and a 4 × 4 mesh of k-points by up to 0.01. A shift between two layers includes this model's interface dipole. Its error can only be judged from the band offsets, which have the functional's own error too. In our DFT code's HSE06 its barrier for holes from β-Ga₂O₃ into amorphous Al₂O₃, as a mean over its interfaces, is 0.77 eV (14% of the latter layer's calculated gap) under the median of 3 laboratories' measurements, which span 0.8 eV. Over this study's defects the size checks average 0.02, 0.03 and 0.07 eV at charges 0, ±1 and ±2 (about 9, 3 and 6% of the initial-state changes), though far-reaching forms have none. At ±3 and ±4, where few have one, the correction for the defect's images averages 0.4 eV (25%). No higher charge has one, so those are the least sure. ", "conventions": "A shift is positive where the binding energy is higher, and counts from a layer's mean line in the clean stack: O 1s and Ga 2p from that of the β-Ga₂O₃. A mean line is that of the layer's regular inner atoms, with their mean initial state and the mean screening of up to three of them. A shift's initial-state part is that of the core's Kohn–Sham level in the ground state, and its final-state part is the rest, which comes from how the hole is screened. Each binding energy is calculated as a difference from the same line in a gas, and put on an absolute scale by the measured O 1s at 539.9 eV in H₂O (as given in Huang, J. Chem. Theory Comput., 20, 7990, 2024). A shift uses no measured value. The valence edge of β-Ga₂O₃ is its bulk's, at the layer's middle in the clean stack, in each functional's own bands, and a crystal's includes spin–orbit coupling. Its distance from this cell's last filled level is our DFT code's, with r²SCAN's for PBEsol. A measurement from the Fermi level is higher by that level's height over the edge. An IAO charge is an atom's charge in our DFT code's intrinsic atomic orbitals, in HSE06, without the hole. Atoms keep their numbers in the clean stack. A depth counts from the plane that divides two layers, which an interface's own atoms can lie on either side of. Interface 1 is β-Ga₂O₃(-201) under amorphous Al₂O₃. Interface 2 is β-Ga₂O₃(-201) over amorphous Al₂O₃. Added atoms follow the last. A change is an atom's binding energy with the defect, less its own in the clean stack. Places in Å count from the defect's centre, with z across the layers. A size check is what a cell of twice the area, relaxed again, would add to a line's initial-state part, going by the potential at that atom in our DFT code's HSE06. The values don't include it.", "mean_lines_of_the_clean_stack": [{"line": "Ga 2p", "layer": "β-Ga₂O₃", "inner_atoms": 30, "of_which_a_hole_counts_in_the_mean": 1, "shift_eV": "the zero", "Ga 2p binding energy from the valence edge of β-Ga₂O₃, less that of gaseous GaCl₃ from the vacuum, eV": {"HSE06": -11.45, "r²SCAN": -10.65, "PBEsol": -10.38}, "standard_deviation_of_their_initial_state_shifts_in_PBEsol_eV": 0.08, "slope_of_the_layer's_initial_state_shifts_along_z_in_PBEsol_eV_per_nm": -0.03, "part of the line that is screening by the other layers, in the continuum model, eV": 0.02}, {"line": "O 1s", "layer": "β-Ga₂O₃", "inner_atoms": 60, "of_which_a_hole_counts_in_the_mean": 3, "shift_eV": "the zero", "O 1s binding energy from the valence edge of β-Ga₂O₃, eV": {"HSE06": 527.69, "r²SCAN": 528.56, "PBEsol": 528.88}, "standard_deviation_of_their_initial_state_shifts_in_PBEsol_eV": 0.21, "slope_of_the_layer's_initial_state_shifts_along_z_in_PBEsol_eV_per_nm": -0.03, "part of the line that is screening by the other layers, in the continuum model, eV": 0.02}, {"line": "O 1s", "layer": "amorphous Al₂O₃", "inner_atoms": 42, "of_which_a_hole_counts_in_the_mean": 3, "shift_eV": {"HSE06": 0.06, "r²SCAN": 0.11, "PBEsol": 0.1}, "O 1s binding energy from the valence edge of β-Ga₂O₃, eV": {"HSE06": 527.76, "r²SCAN": 528.67, "PBEsol": 528.99}, "standard_deviation_of_their_initial_state_shifts_in_PBEsol_eV": 0.45, "slope_of_the_layer's_initial_state_shifts_along_z_in_PBEsol_eV_per_nm": -0.06, "part of the line that is screening by the other layers, in the continuum model, eV": -0.04}], "the_same_atoms_in_the_clean_stack": [{"atom": "O229", "place": "1.0 Å into the amorphous Al₂O₃ from interface 2", "bonds_angstrom": {"Al185": 1.776, "Al192": 1.801, "Al151": 1.826}, "bond_angles_degrees": [97, 115, 140], "iao_charge": -0.91, "O 1s shift, eV": {"HSE06": -0.37, "r²SCAN": -0.32, "PBEsol": -0.3}, "parts_of_PBEsol's_shift_eV": {"initial_state": -1.32, "final_state": 1.02}}, {"atom": "Ga4", "place": "0.2 Å into the β-Ga₂O₃ from interface 2", "bonds_angstrom": {"O134": 1.829, "O141": 1.879, "O142": 1.924, "O235": 2.099, "O199": 2.149}, "iao_charge": 1.16, "Ga 2p shift, eV": {"HSE06": 0.23, "r²SCAN": 0.21, "PBEsol": 0.19}, "parts_of_PBEsol's_shift_eV": {"initial_state": 0.19, "final_state": 0.0}}, {"atom": "O199", "place": "1.2 Å into the amorphous Al₂O₃ from interface 2", "bonds_angstrom": {"Al156": 1.82, "Al158": 1.897, "Ga4": 2.149, "Ga2": 2.218}, "iao_charge": -0.82, "O 1s shift, eV": {"HSE06": 0.3, "r²SCAN": 0.31, "PBEsol": 0.3}, "parts_of_PBEsol's_shift_eV": {"initial_state": -0.07, "final_state": 0.37}}], "with_the_defect": [{"charge": "+1", "net_spin_moment_mu_B": 0, "Fermi levels at which our DFT code's HSE06 has it lowest of the charges that stayed at the defect, in eV over the valence edge of β-Ga₂O₃ where that layer comes nearest, in a gap of 4.19 eV": [0.0, 4.04], "place": "0.5 Å into the amorphous Al₂O₃ from interface 2", "new_bonds_angstrom": {"O139–Al185": 2.08, "O229–H271": 0.97}, "atoms_with_a_hole": [{"atom": "O229", "which": "bonded to the added H", "place": "0.9 Å into the amorphous Al₂O₃ from interface 2", "bonds_angstrom": {"H271": 0.97, "Al151": 1.967, "Al192": 1.971, "Al185": 2.021}, "iao_charge": -0.72, "O 1s shift, eV": {"HSE06": 2.58, "r²SCAN": 2.6, "PBEsol": 2.44}, "parts_of_PBEsol's_shift_eV": {"initial_state": 1.2, "final_state": 1.24}, "change_eV": {"HSE06": 2.94, "r²SCAN": 2.93, "PBEsol": 2.74}, "parts_of_PBEsol's_change_eV": {"initial_state": 2.52, "final_state": 0.22}, "size_check_eV": 0.0}, {"atom": "Ga4", "which": "3.6 Å from the defect's centre", "place": "0.2 Å into the β-Ga₂O₃ from interface 2", "bonds_angstrom": {"O134": 1.827, "O141": 1.879, "O142": 1.944, "O235": 2.076, "O199": 2.165}, "iao_charge": 1.16, "Ga 2p shift, eV": {"HSE06": 0.57, "r²SCAN": 0.53, "PBEsol": 0.48}, "parts_of_PBEsol's_shift_eV": {"initial_state": 0.5, "final_state": -0.02}, "change_eV": {"HSE06": 0.33, "r²SCAN": 0.32, "PBEsol": 0.3}, "parts_of_PBEsol's_change_eV": {"initial_state": 0.31, "final_state": -0.01}, "size_check_eV": -0.03}, {"atom": "O199", "which": "5.0 Å from the defect's centre", "place": "1.2 Å into the amorphous Al₂O₃ from interface 2", "bonds_angstrom": {"Al156": 1.82, "Al158": 1.899, "Ga4": 2.165, "Ga2": 2.198}, "iao_charge": -0.82, "O 1s shift, eV": {"HSE06": 0.55, "r²SCAN": 0.55, "PBEsol": 0.52}, "parts_of_PBEsol's_shift_eV": {"initial_state": 0.16, "final_state": 0.36}, "change_eV": {"HSE06": 0.25, "r²SCAN": 0.24, "PBEsol": 0.22}, "parts_of_PBEsol's_change_eV": {"initial_state": 0.23, "final_state": -0.01}, "size_check_eV": 0.01}], "near_atoms_angstrom": {"H271": [0.0, 0.0, 0.0], "O229": [0.56, -0.7, -0.38], "O122": [-0.8, -1.35, 1.72], "O127": [1.47, 0.8, 1.69], "O142": [-1.28, 1.57, 1.28], "Al192": [-0.2, -2.38, 0.32], "Al151": [1.03, -0.04, -2.17], "O218": [-0.33, 1.19, -2.09], "Al185": [2.38, -0.3, 0.39], "O238": [-2.55, 0.15, -0.75], "Ga13": [-0.36, 0.54, 2.65], "O208": [2.57, 0.45, -1.34], "Al198": [-2.0, 1.52, -1.74], "O135": [1.97, -1.8, 1.75], "O236": [-1.6, -2.72, -0.8], "Ga5": [-3.0, 0.99, 0.91], "O257": [0.79, -1.7, -2.86], "Ga4": [-1.01, 3.41, 0.7], "O199": [-0.39, 4.93, -0.71]}, "PBEsol's initial-state changes of the near atoms' lines, with no hole, eV": {"O229 1s": 2.52, "O122 1s": 0.35, "O127 1s": 0.27, "O142 1s": 0.43, "Al192 2p": 0.62, "Al151 2p": 0.7, "O218 1s": 0.52, "Al185 2p": 0.84, "O238 1s": 0.39, "Ga13 2p": 0.34, "O208 1s": 0.61, "Al198 2p": 0.42, "O135 1s": 0.26, "O236 1s": 0.35, "Ga5 2p": 0.35, "O257 1s": 0.5}}, {"charge": "−1", "net_spin_moment_mu_B": 0, "Fermi levels at which our DFT code's HSE06 has it lowest of the charges that stayed at the defect, in eV over the valence edge of β-Ga₂O₃ where that layer comes nearest, in a gap of 4.19 eV": [4.05, 4.19], "place": "1.1 Å into the amorphous Al₂O₃ from interface 2", "new_bonds_angstrom": {"Ga4–H271": 1.58}, "broken_bonds_angstrom": {"Ga4–O235": 2.57}, "atoms_with_a_hole": [{"atom": "O229", "which": "3.6 Å from the defect's centre", "place": "1.0 Å into the amorphous Al₂O₃ from interface 2", "bonds_angstrom": {"Al185": 1.773, "Al192": 1.801, "Al151": 1.829}, "bond_angles_degrees": [97, 114, 139], "iao_charge": -0.91, "O 1s shift, eV": {"HSE06": -0.61, "r²SCAN": -0.56, "PBEsol": -0.51}, "parts_of_PBEsol's_shift_eV": {"initial_state": -1.54, "final_state": 1.03}, "change_eV": {"HSE06": -0.24, "r²SCAN": -0.23, "PBEsol": -0.21}, "parts_of_PBEsol's_change_eV": {"initial_state": -0.22, "final_state": 0.01}, "size_check_eV": 0.02}, {"atom": "Ga4", "which": "bonded to the added H", "place": "0.2 Å into the β-Ga₂O₃ from interface 2", "bonds_angstrom": {"H271": 1.575, "O141": 1.879, "O134": 1.906, "O142": 1.93}, "iao_charge": 0.95, "Ga 2p shift, eV": {"HSE06": -1.05, "r²SCAN": -0.99, "PBEsol": -0.96}, "parts_of_PBEsol's_shift_eV": {"initial_state": -0.71, "final_state": -0.25}, "change_eV": {"HSE06": -1.29, "r²SCAN": -1.19, "PBEsol": -1.14}, "parts_of_PBEsol's_change_eV": {"initial_state": -0.9, "final_state": -0.24}, "size_check_eV": 0.0}, {"atom": "O199", "which": "2.5 Å from the defect's centre", "place": "1.2 Å into the amorphous Al₂O₃ from interface 2", "bonds_angstrom": {"Al156": 1.761, "Al158": 1.858, "Ga2": 2.119}, "bond_angles_degrees": [93, 114, 132], "iao_charge": -0.86, "O 1s shift, eV": {"HSE06": -0.66, "r²SCAN": -0.62, "PBEsol": -0.59}, "parts_of_PBEsol's_shift_eV": {"initial_state": -1.11, "final_state": 0.52}, "change_eV": {"HSE06": -0.95, "r²SCAN": -0.93, "PBEsol": -0.89}, "parts_of_PBEsol's_change_eV": {"initial_state": -1.04, "final_state": 0.15}, "size_check_eV": -0.02}], "near_atoms_angstrom": {"H271": [0.0, 0.0, 0.0], "Ga4": [-0.48, 0.6, 1.37], "Al198": [-1.71, -1.1, -1.1], "O218": [-0.15, -1.63, -1.67], "Al158": [1.07, 1.74, -1.39], "O199": [-0.02, 2.48, -0.08], "O235": [-2.55, 0.05, -0.05], "O142": [-1.08, -1.07, 2.13], "O247": [-0.32, 0.93, -2.44], "O141": [1.16, 1.17, 2.1], "O245": [2.01, 0.34, -2.2], "Al168": [0.66, -0.62, -2.94], "O214": [2.55, 2.06, -0.26], "O134": [-1.66, 1.73, 2.36], "O238": [-2.25, -2.51, -0.13], "Al151": [1.24, -2.78, -1.53], "Ga5": [-2.71, -1.59, 1.47], "O229": [0.9, -3.46, 0.13]}, "PBEsol's initial-state changes of the near atoms' lines, with no hole, eV": {"Ga4 2p": -0.9, "Al198 2p": -0.36, "O218 1s": -0.45, "Al158 2p": -0.34, "O199 1s": -1.04, "O235 1s": -0.98, "O142 1s": -0.7, "O247 1s": -0.17, "O141 1s": -0.68, "O245 1s": -0.26, "Al168 2p": -0.26, "O214 1s": -0.33, "O134 1s": -0.34, "O238 1s": -0.54, "Al151 2p": -0.22, "Ga5 2p": -0.54}}], "agreement_of_the_functionals_on_the_changes": {"margin": 0.1, "all methods": {"on_each_atom's_sign": {"agree": 6, "disagree": 0}, "on_each_pair's_order": {"agree": 14, "disagree": 0, "too_close_to_tell": 1}}, "r²SCAN against HSE06": {"on_each_atom's_sign": {"agree": 6, "disagree": 0}, "on_each_pair's_order": {"agree": 14, "disagree": 0, "too_close_to_tell": 1}, "mean_difference": 0.0167, "mean_absolute_difference_as_percent_of_the_mean_size": 2.7, "mean_absolute_difference_in_changes_between_atoms_as_percent_of_their_mean_size": 2.6}, "PBEsol against HSE06": {"on_each_atom's_sign": {"agree": 6, "disagree": 0}, "on_each_pair's_order": {"agree": 14, "disagree": 0, "too_close_to_tell": 1}, "mean_difference": -0.00333, "mean_absolute_difference_as_percent_of_the_mean_size": 8.3, "mean_absolute_difference_in_changes_between_atoms_as_percent_of_their_mean_size": 8.2}}, "median minutes for one hole on 32 CPUs, with each functional starting from the last one's orbitals": {"PBEsol": 4.9, "r²SCAN": 6.2, "HSE06": 36.6}, "run_times": ["single points of the ground state in VASP, in PBEsol, then r²SCAN, then HSE06, 3 runs (270 to 271 atoms): 3,543 to 5,207 s each on 32 vCPUs (AMD EPYC, Intel Xeon).", "single points with a core hole in VASP, in PBEsol, then r²SCAN, then HSE06, 16 runs (270 to 271 atoms): 2,154 to 3,931 s each on 32 vCPUs (AMD EPYC, Intel Xeon)."]}